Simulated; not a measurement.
{"step": "As–H → bare As + H in a nearby bond, in a cell of charge +1", "site": "a dangling bond on As, backed by two Ga and one As", "place": "1.2 Å into the GaAs from interface 1, the upper As-terminated (001) face of GaAs under Al₂O₃", "stack": "Al₂O₃ on As-terminated GaAs(001)", "series": ["H that leaves one passivated site, to end in a nearby bond (at H105, a dangling bond on As, backed by two Ga and one As) in a stack of Al₂O₃ on As-terminated GaAs(001), by the charge", "the step X–H → bare X + H in a nearby bond, in a cell of charge +1 (X is the site's own atom), at the dangling bonds in a stack of Al₂O₃ on As-terminated GaAs(001)"], "model": "The clean cell has 242 atoms and is 11.3 × 11.3 Å in the plane. It repeats 19 Å of GaAs and 12 Å of amorphous Al₂O₃, with no vacuum. The cell is a periodic stack of 19 Å of GaAs(001), at its own r²SCAN lattice in the plane, and 12 Å of amorphous Al₂O₃, of about 3.1 g/cm³. The channel's two faces have 12 As–Al and 4 As–H bonds, and 4 As–As between their own atoms. The film has just enough oxygen to close every shell. The learned potentials NEP89 and PET-MAD melted the film and cooled it over about 110 ps, with restraints that kept the faces' chosen bonds, the layers and a small dipole, and kept it from crystallising. It was chosen from several such quenches for a clean gap and a weak field in the channel, in r²SCAN. r²SCAN made and undid 24 defects in it, to let it settle, and relaxed its atoms and its period. A real interface has many local structures, and this is only one model. Its faces' As was allowed to bond to the film's metal but not to O, which sets a large dipole. Eight As atoms there are threefold. In HSE06 the film's bands, and probably its defects' levels with them, lie 1.0 eV lower against the channel than on a cation-terminated (001) face, and the barrier for electrons is 0.4 eV in place of 1.4. Measured barriers are nearer the latter.", "method": "Plane-wave PAW DFT in our DFT code, with waves that fade out about a cutoff of 510 eV and end at 561, the one k-point (¼, ¼, ¼) and 0.01 eV of Gaussian smearing. A model of springs sketched routes for this step, with its possible partners and the sides from which they meet. A learned potential followed those, and proposed 4 routes. The meta-GGA r²SCAN took a single point at each one's top, and relaxed the ends of each, with all atoms free in a fixed lattice. It ran a climbing-image nudged elastic band of five inner images on 3 of them, and the one with about the lowest top is given, with a preference for the named bonds and for low ends. The screened hybrid HSE06 then relaxed that route's ends and band again. The values in the double range-separated hybrid HISS are single points on HSE06's structures. A charge's periodic images are removed by this study's own solution of Komsa and Pasquarello's model for layered dielectrics. A band edge is the bulk's in the same functional, lined up by the potential in its layer. Every functional's start, top and end were solved with a search for lower electronic states. This is one step at one site of one model, and another mechanism can be lower. The energies have no vibrations, tunnelling or temperature.", "known_errors": "Against 10 measured activation energies of H₂'s reaction with dangling bonds and of the H's loss, with zero-point terms, HSE06 was 0.35 eV off on average (16% of their size). That missed our marks, but beat predicting no change between like cases. The others' mean misses were: HISS 0.36 eV (17%), r²SCAN 0.39 eV (18%). At the Si and Ge of a channel, its barriers counted from H₂ in the gas were on average 0.33 eV too low (21%), and its energies to free an H atom 0.48 eV too high (18%). Some of the measured barriers count from H₂ dissolved in the oxide, which could move that first error by 0.1 eV (6%) either way. Those are all in Si, SiGe, SiC or SiO₂, and no other material's, passivant's or step's energy was checked. This stack's HSE06 barrier for holes from GaAs into amorphous Al₂O₃, as a mean over its interfaces, is 1.01 eV (36%) over the median of 3 laboratories' measurements, which span 0.7 eV. This stack's HSE06 barrier for electrons from the valence edge of GaAs into amorphous Al₂O₃, as a mean over its interfaces, is 1.87 eV (54%) under the median of 2 laboratories' measurements. In 162 cases drawn at random, a wider search from another seed found a top over 0.1 eV lower in r²SCAN for 11, by up to 1.05 eV (65% of its barrier). In 124 cases, VASP's r²SCAN barrier on the same structures differed by 0.01 eV on average (0.9%).", "notes": ["In HSE06 and r²SCAN H243 ends on As102 alone, and not midway in a bond.", "In r²SCAN the path passes a well of at least 0.25 eV, so it is more than one step, and only one of its tops was climbed.", "In HSE06, HISS and r²SCAN the start has spin or a change of bonds elsewhere in the stack. Its energy then depends on this thin cell, so no barrier or reaction energy uses it.", "In HSE06, HISS and r²SCAN the top has spin or a change of bonds elsewhere in the stack. Its energy then depends on this thin cell, so no barrier or reaction energy uses it.", "In HSE06, HISS and r²SCAN the end has spin or a change of bonds elsewhere in the stack. Its energy then depends on this thin cell, so no barrier or reaction energy uses it."], "conventions": "The reaction energy is the end's less the start's. Each is this route's own local minimum, with the reactants or the products side by side, and their lowest form can lie well under it. Atoms keep their numbers in the clean stack, but for added ones and the site's own H, which follow those, and z runs across the layers. Each near atom is given in one periodic image, so a bond may cross the cell's edge. An IAO charge is an atom's charge in our DFT code's intrinsic atomic orbitals. This thin cell's gap is wider than the bulk's, so it can hold a carrier on atoms that it would leave in a thick layer.", "bonds_in_HSE06": {"broken": ["As99–H243"], "formed": ["As102–H243"]}, "paths": {"HSE06": {"distance_along_it_angstrom": [0.0, 1.04, 2.27, 2.6, 3.74, 4.88, 6.1], "uncorrected_energy_eV": [0.0, 0.64, 0.59, 0.6, 1.27, 0.56, -0.26], "lengths_angstrom": {"Ga91–As102": [2.42, 2.44, 2.39, 2.39, 2.53, 2.61, 2.48], "Ga91–H243": [3.24, 2.4, 1.96, 1.96, 1.86, 2.28, 3.25], "As99–H243": [1.51, 1.52, 1.54, 1.54, 1.95, 2.95, 4.03], "As102–H243": [3.95, 2.97, 2.98, 2.87, 1.87, 1.5, 1.51]}}, "r²SCAN": {"distance_along_it_angstrom": [0.0, 1.13, 2.26, 2.53, 3.78, 4.94, 6.04], "uncorrected_energy_eV": [0.0, 0.78, 0.52, 0.53, 1.18, 0.22, -0.27], "lengths_angstrom": {"Ga91–H243": [3.22, 2.29, 1.92, 1.92, 1.88, 2.58, 3.24], "As99–H243": [1.51, 1.53, 1.55, 1.55, 1.95, 2.97, 4.03], "As102–H243": [3.91, 2.91, 3.01, 2.93, 1.88, 1.52, 1.51]}}}, "hydrogen's_vibrations_in_r²SCAN": {"moving_atoms_with_all_others_held": ["H243"], "harmonic_modes_per_cm": {"start": [510, 594, 2154], "top": ["755i", 605, 862], "end": [545, 569, 2152]}, "zero_point_energy_to_add_eV": {"barrier": {"H": -0.111, "D": -0.079}, "reverse_barrier": {"H": -0.112, "D": -0.079}, "reaction_energy": {"H": 0.001, "D": 0.0}}}, "electrons_in_HSE06": {"gap of GaAs, eV": 1.25, "start": {"iao_charges": {"H243": -0.03, "As99": 0.14, "Ga91": 0.07, "As102": -0.31}, "hirshfeld_spins": {"As104": 0.67}}, "top": {"iao_charges": {"H243": 0.09, "As99": -0.1, "Ga91": 0.14, "As102": -0.3}, "hirshfeld_spins": {"As104": 0.67}}, "end": {"iao_charges": {"H243": 0.01, "As99": -0.1, "Ga91": 0.07, "As102": -0.07}, "hirshfeld_spins": {"As104": 0.66}}}, "ends_in_HSE06": {"start": [{"atom": "H243", "bonds_angstrom": {"As99": 1.51}}, {"atom": "As99", "bonds_angstrom": {"H243": 1.51, "As98": 2.493, "Ga91": 2.531, "Ga92": 2.54}, "bond_angles_degrees": [99.8, 103.6, 110.9, 111.2, 113.1, 116.6]}, {"atom": "Ga91", "bonds_angstrom": {"As102": 2.42, "As81": 2.433, "As88": 2.48, "As99": 2.531}, "bond_angles_degrees": [89.2, 108.8, 111.0, 111.1, 111.9, 120.4]}, {"atom": "As102", "bonds_angstrom": {"Al213": 2.415, "Ga91": 2.42, "Ga94": 2.426}, "bond_angles_degrees": [99.6, 100.6, 100.8]}], "end": [{"atom": "H243", "bonds_angstrom": {"As102": 1.512}}, {"atom": "As99", "bonds_angstrom": {"Ga91": 2.483, "As98": 2.522, "Ga92": 2.559}, "bond_angles_degrees": [96.3, 105.1, 106.5]}, {"atom": "Ga91", "bonds_angstrom": {"As81": 2.416, "As102": 2.479, "As99": 2.483, "As88": 2.497}, "bond_angles_degrees": [100.1, 103.7, 107.4, 108.6, 110.9, 125.2]}, {"atom": "As102", "bonds_angstrom": {"H243": 1.512, "Al213": 2.43, "Ga94": 2.454, "Ga91": 2.479}, "bond_angles_degrees": [104.1, 106.3, 106.4, 108.2, 111.7, 119.0]}]}, "near_atoms_in_HSE06_angstrom": {"start": {"H243": [1.14, 1.63, 0.84], "Ga91": [-0.45, 0.31, -1.66], "As102": [-1.53, -1.14, -0.06], "As99": [1.59, 1.35, -0.58], "O212": [0.03, -0.1, 3.08], "Al213": [-2.95, 0.47, 1.05], "O168": [-1.93, 1.38, 2.15], "As98": [3.35, -0.36, -0.13], "As81": [1.02, -0.95, -3.13], "Al210": [1.22, 1.17, 3.27], "Ga90": [2.46, -2.21, -1.59], "Al152": [-1.78, 0.03, 3.39], "Al135": [1.2, -1.47, 3.41], "As88": [-1.77, 1.98, -2.94], "O139": [2.51, -0.06, 3.27], "O176": [-0.07, -2.77, 3.07], "Ga94": [-3.14, -2.27, -1.48], "Ga92": [2.51, 3.46, -1.66], "O126": [-3.47, -0.4, 2.6], "O238": [1.89, 2.75, 2.69], "O133": [-0.77, 3.6, 2.41], "As97": [1.54, -4.1, -0.17], "Al160": [-1.68, -3.07, 3.75], "Al206": [0.86, 4.34, 2.86], "As84": [3.96, 2.08, -3.08], "Ga95": [5.14, 0.57, -1.55], "O237": [-3.41, -3.13, 3.01], "Al119": [3.6, 2.82, 3.16]}, "top, those over 0.1 Å from the start": {"H243": [0.0, 0.0, 0.0], "Ga91": [-0.39, 0.41, -1.78], "As99": [1.53, 1.22, -0.01], "As98": [3.37, -0.48, -0.06], "Al210": [1.23, 1.19, 3.02], "Ga92": [2.37, 3.26, -1.51], "As84": [3.91, 2.04, -2.99]}, "end, those over 0.1 Å from the start": {"H243": [-0.97, -1.74, 0.59], "Ga91": [-0.15, 0.51, -1.61], "As102": [-1.78, -0.89, -0.36], "As99": [1.58, 1.32, -0.02], "Al213": [-3.05, 0.57, 1.12], "As98": [3.39, -0.44, -0.07], "Al210": [1.22, 1.2, 3.0], "Ga94": [-3.24, -2.42, -1.6], "Ga92": [2.41, 3.25, -1.48], "O238": [1.94, 2.85, 2.68]}}, "other_routes_in_r²SCAN": ["Its top lies 0.50 eV under the given one's, and in it As3–H107 also breaks and As6–H107 also forms.", "Its top lies 0.20 eV over the given one's."], "run_times": ["r²SCAN relaxation in our DFT code (242 atoms): 146 s on 16 vCPUs (AMD EPYC).", "r²SCAN single point with a search for lower states in our DFT code, 4 runs (242 atoms): 100 to 401 s each on 32 vCPUs (AMD EPYC, Intel Xeon).", "sketches of the reaction's routes from a model of springs: 4 s on 2 vCPUs (AMD EPYC).", "searches for saddles and their ends with a learned potential, and not DFT (242 atoms): 35 s on one shared H100.", "r²SCAN single point in our DFT code, 4 runs (242 atoms): 139 to 410 s each on 16 vCPUs (AMD EPYC, Intel Xeon).", "r²SCAN relaxation of a reaction's end in our DFT code, 8 runs (242 atoms): 229 to 1,060 s each on 16 vCPUs (AMD EPYC, Intel Xeon).", "r²SCAN elastic band in our DFT code, 3 runs (242 atoms): 1,325 to 3,159 s each on 32 vCPUs (AMD EPYC).", "HSE06 relaxation in our DFT code (242 atoms): 32 s on one H200.", "HSE06 single point with a search for lower states in our DFT code (242 atoms): 48 s on one H200.", "HSE06 relaxation of a reaction's end in our DFT code, 2 runs (242 atoms): 509 to 779 s each on 32 vCPUs (AMD EPYC, AMD EPYC 9755).", "HSE06 elastic band in our DFT code (242 atoms): 237 s on one H100.", "HSE06 single point with a search for lower states in our DFT code, 3 runs (242 atoms): 51 to 53 s each on one H100.", "HISS single point with a search for lower states in our DFT code, 3 runs (242 atoms): 61 to 63 s each on one H100.", "HISS single point with a search for lower states in our DFT code (242 atoms): 74 s on one H200.", "r²SCAN displacements of hydrogen in our DFT code, 3 runs (242 atoms): 423 to 868 s each on 16 vCPUs (AMD EPYC, Intel Xeon, Intel Xeon 6975P-C)."]}